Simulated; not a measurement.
{"formula": "CsPbMnCl6", "space_group": "P1", "property": "orbital make-up of the electronic states", "method": {"name": "r²SCAN+U+rVV10 (U = 1.7 eV on Mn), with Löwdin's projections of the states", "program": "our DFT code", "known_error": "In our tests on eleven compounds of Cr to Ni, VASP's U, which acts on other orbitals than our DFT code's, gave the d states 1 to 9 points more of the valence edge, in one made the lowest empty state another band's, and moved the d states' centre up by up to 0.4 eV and the anion's p down by up to 0.6 in the five where those were compared, while another choice of orbitals often changes a share by 10 to 60% of itself."}, "notes": ["Our DFT code projects the states on free atoms' orbitals, made orthogonal by Löwdin's method, and our own script averages over energy, so counts and shares are approximate.", "A shell's centre is the mean energy of the middle 80% of its filled states, over all its element's atoms, and its marks are the means around their 10% and 90% points. Its count includes its share of the bonds, so a formally empty shell has one too.", "Energies are from the valence-band top, and states are counted down to −12 eV, or −17 for Cs 5p, Pb 6s, Pb 6p and Cl 3p. A shell may have gaps between its marks, so its centre is a mean and needn't be a level. Weight in a distant band can pull a mark far out, and the centre too.", "The U lowers the filled states of the shell that it acts on and raises the empty ones, so these figures depend on its size.", "The shares of the highest filled and the lowest empty state are means over any states that are degenerate with them. Those within 0.3 eV can differ, since a flatter band nearby can outweigh that state.", "The rest of the states lies in shells that aren't named, such as most elements' outer s, or in no orbital, as between the atoms. Most metals' empty p shells aren't projected on, so their neighbours' counts and shares take in part of that weight.", "The empty d shell of Cs isn't projected on, so the other atoms' shares take in part of that weight.", "These states are calculated without spin–orbit coupling, which would split Cs 5p and Pb 6p.", "The remaining notes are on the crystal's structure and ground state.", "In our tests on five chlorides and bromides, the gap in r²SCAN with a U was up to 1.5 eV too narrow.", "r²SCAN+U+rVV10 can choose the wrong magnetic order, or give one to a crystal that really has none.", "With a U, an order of the d orbitals can distort a crystal far more than it really does."], "caution": "The crystal's structure or ground state is in some doubt; see the notes after the results.", "structure": {"cell": {"a": 5.955, "b": 6.798, "c": 7.047, "alpha": 61.98, "beta": 87.97, "gamma": 88.52}, "sites": [["Cs", "1a", 0, 0, 0], ["Pb", "1a", 0.596, 0.3633, 0.3481], ["Mn", "1a", 0.6949, 0.6662, 0.6512], ["Cl", "1a", 0.448, 0.8457, 0.7661], ["Cl", "1a", 0.4869, 0.3455, 0.7998], ["Cl", "1a", 0.4955, 0.7923, 0.2889], ["Cl", "1a", 0.9101, 0.4983, 0.0195], ["Cl", "1a", 0.9198, 0.9781, 0.5039], ["Cl", "1a", 0.9512, 0.4873, 0.5163]], "relaxed_in": "r²SCAN+U+rVV10 (U = 1.7 eV on Mn)", "starting_structure": "a calculated one from the Alexandria database"}, "values": {"filled_shells": {"Cs 5p": {"electrons_per_atom": 6.0, "centre_eV": -6.25, "lower_mark_eV": -6.4, "upper_mark_eV": -5.5}, "Pb 6s": {"electrons_per_atom": 1.9, "centre_eV": -6.39, "lower_mark_eV": -7.5, "upper_mark_eV": -1.3}, "Pb 6p": {"electrons_per_atom": 1.2, "centre_eV": null, "lower_mark_eV": null, "upper_mark_eV": -1.3}, "Mn 3d": {"electrons_per_atom": 5.1, "centre_eV": -3.71, "lower_mark_eV": -4.7, "upper_mark_eV": -1.4}, "Cl 3p": {"electrons_per_atom": 5.5, "centre_eV": -1.93, "lower_mark_eV": -3.8, "upper_mark_eV": -0.7}}, "shares_within_0.3_eV_of_the_valence_band_top_percent": {"Cl 3p": 76, "Mn 3d": 22, "the rest": 2}, "shares_within_0.3_eV_of_the_conduction_band_bottom_percent": {"Cl 3p": 57, "Mn 3d": 39, "the rest": 3}, "shares_of_the_highest_filled_state_percent": {"Cl 3p": 78, "Mn 3d": 21, "the rest": 1}, "shares_of_the_lowest_empty_state_percent": {"Cl 3p": 54, "Mn 3d": 40, "Pb 6p": 1, "the rest": 4}, "other_spins_edge_below_the_valence_band_top_eV": 0.5, "other_spins_edge_above_the_conduction_band_bottom_eV": 2.42, "top_and_bottom_have_opposite_spins": false}, "ground_state": {"method": "r²SCAN+U+rVV10", "program": "our DFT code", "energy_above_hull_meV_per_atom": 46, "magnetic_order": "ferromagnetic", "kind_of_order_is_decided_in_this_method": false}, "notes_on_the_results": {"notes": ["Part of Pb 6p lies far down, among the s bands, which pull its lower mark down to −14.4 eV, and can pull its centre too, which comes out at −4.09 eV, so neither is given as a value.", "The highest energy at which Cs 5p holds most of the states is −6.12 eV, and the next band begins 1.35 eV above that.", "The remaining notes are on the crystal's structure and ground state.", "The crystal's relaxation began in space group C2 with 9 atoms in the primitive cell, and didn't keep that symmetry.", "The magnetic order is undecided, since an order that lay near or below parallel spins in rougher runs has no final run on this structure.", "The electrons with a U may settle in several states, and this is the lowest that a search found in this cell."]}, "run_times": {"this_property": ["Our DFT code, r²SCAN+U+rVV10 single point with density of states (18 atoms, 75 k-points, 400-point k-mesh for the density of states, spin-polarised): 12 min on 16 vCPUs (Intel Xeon)."]}}